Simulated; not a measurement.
{"formula": "Ni2MnIn", "space_group": "Fm-3m", "property": "magnetic moments under pressure", "method": {"name": "r²SCAN, from cells of slightly less and more volume with the shape and atoms relaxed, at 0 K", "program": "dft", "known_error": "In our tests of r²SCAN on three strongly magnetic metals, the net moment's fall with pressure was within 12% of the measured one in two of them, but three times too small in YFe₂, and in 29 crystals whose d ln m/d ln V was 1 or more, another meta-GGA found no magnetic order in half, and typically differed by a factor of two in the rest."}, "notes": ["The remaining notes are on the crystal's structure and ground state.", "r²SCAN can give a metal moments that are too large, or that the real one lacks, and can choose the wrong order."], "caution": "Some of these results are doubtful; see the notes after them.", "values": {"log_moment_slope_with_log_volume": 0.72, "hydrostatic_bulk_modulus_GPa": 139}, "structure": {"cell": {"a": 6.027}, "sites": [["Ni", "8c", 0.25, 0.25, 0.25], ["Mn", "4a", 0, 0, 0], ["In", "4b", 0.5, 0.5, 0.5]], "relaxed_in": "r²SCAN", "starting_structure": "a measured one from the Crystallography Open Database"}, "ground_state": {"method": "r²SCAN", "program": "dft", "energy_above_hull_meV_per_atom": 49, "magnetic_order": "ferromagnetic"}, "notes_on_the_results": {"notes": ["With 2% less and more volume (steps of 0.02 in ln V), and the shape and atoms relaxed, in the same magnetic order, the pressure changes by +2.94 and −2.64 GPa, which is a bulk modulus of 139 GPa.", "The integral of the spin density's size, which is 1.34 μB per atom, changes by −1.33% when squeezed and by +1.53% when stretched, so d ln m/d ln V is 0.72. The net moment changes by −0.068 and +0.082 μB per formula unit.", "In this method a strain lowers the structure's energy, so it is mechanically unstable, and these results are for it with its symmetry kept.", "The remaining notes are on the crystal's structure and ground state.", "Another structure of this formula, one built by analogy with a form of Ni₂MnGa, in space group I4/mmm, lies 5 meV per atom below the crystal."]}, "run_times": {"this_property": ["r²SCAN relaxation in a fixed cell, 3 runs (4 atoms, 16×16×16 k-mesh, spin-polarised, 1 step): 6 to 7 s each on 16 vCPUs (AMD EPYC), summing to 20 s."]}}